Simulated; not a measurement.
{"formula": "Ti2NbC", "space_group": "C2/m", "property": "plasma frequency and Fermi velocity", "method": {"name": "r²SCAN", "program": "The DFT code and BoltzTraP2 26.3.1", "known_error": "In our tests on 28 metals, its plasma frequencies missed the measured ones by 13% in the median and were mostly too high, most of all in the magnets Fe and FeSn, at 1.7 and 2.6 times the measured."}, "notes": ["BoltzTraP2 interpolated the bands from 1025 irreducible k-points. The sums over the Fermi surface are at 300 K, without spin–orbit coupling. The plasma frequency is Drude's, unscreened. All electrons are taken to have one mean free path λ, which isn't calculated. Correlations that make electrons heavier are left out."], "values": {"plasma_frequency_eV": 4.18, "rms_fermi_velocity_1e5_m_per_s": 3.4, "resistivity_times_mean_free_path_1e-16_ohm_m2": 10.4, "lowest_plasma_frequency_eV": 2.81, "highest_plasma_frequency_eV": 5.6, "resistivity_times_mean_free_path_along_best_axis_1e-16_ohm_m2": 6.23, "resistivity_times_mean_free_path_along_worst_axis_1e-16_ohm_m2": 20.5}, "structure": {"cell": {"a": 5.129, "b": 3.058, "c": 7.514, "beta": 104.07}, "sites": [["Ti", "4i", 0.3917, 0, 0.663], ["Nb", "2a", 0, 0, 0], ["C", "2c", 0, 0, 0.5]], "relaxed_in": "r²SCAN", "starting_structure": "a calculated one from the Alexandria database"}, "ground_state": {"method": "r²SCAN", "program": "dft", "energy_above_hull_meV_per_atom": 80, "magnetic_order": "none"}, "notes_on_the_results": {"notes": ["The plasma frequency is 5.60 eV along b, 3.65 at 7° from a and 2.81 at 7° from the normal to the ab plane, with a root mean square of 4.18. On their own k-mesh, these sums have 0.83 states per eV and atom at the Fermi level.", "The resistivity times λ is 6.23 × 10⁻¹⁶ Ω m² along b, 12.4 at 5° from a and 20.5 at 5° from the normal to the ab plane, with a harmonic mean of 10.4."]}, "run_times": {"this_property": ["r²SCAN single point with band energies, 2 runs (4 atoms, 768 k-points): 12 s (bands at 368 k-points) and 14 s (bands at 320 k-points) on 4 vCPUs (AMD EPYC).", "r²SCAN single point with band energies (4 atoms, 768 k-points, bands at 1,025 k-points): 9 s on 16 vCPUs (AMD EPYC).", "BoltzTraP2, band interpolation and Boltzmann transport, 2 runs (4 atoms, 4 bands): 5 s (368 irreducible k-points) and 7 s (1,025 irreducible k-points) on 4 vCPUs (AMD EPYC).", "Together these used 4.9 vCPU-minutes."]}}